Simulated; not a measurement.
{"material": "Ruddlesden–Popper Sr₄Zr₃O₁₀, as a (001) film at 0% biaxial strain", "wanted": "its permittivity, soft modes and gap, as a capacitor's dielectric", "series": ["Ruddlesden–Popper Sr₄M₃O₁₀, as a (001) film at 0% biaxial strain: M changes", "Ruddlesden–Popper Srₙ₊₁ZrₙO₃ₙ₊₁, as a (001) film at 0% biaxial strain: n changes", "Ruddlesden–Popper Sr₄Zr₃O₁₀, as a (001) film under biaxial strain: the strain changes", "Ruddlesden–Popper A₄Zr₃O₁₀, as a (001) film at 0% biaxial strain: A changes"], "method": "Plane-wave PAW DFT in VASP 6.6.1 (a patched build, r10 and r13), at 0 K and without spin, in a neutral periodic cell, Sr₈Zr₆O₂₀. It has a cutoff of 600 eV, mostly the GW potentials, a correction for Pulay stress, and 16 k-points, moved a quarter of a step off Γ. The learned potential PET-MAD searched for distortions from 33 shaken starts, and PBEsol relaxed its lowest 2 minima and went on from the lowest. Each functional relaxed the atoms and the lattice itself, and went on downhill wherever a vibration at Γ was unstable, alone or with a strain, whose stiffness was taken from the learned potential. So only distortions with this cell's period were tried. The film is a bulk cell with no surfaces, which can stretch and shear out of its plane. Its strain is counted from the stress-free cell's lattice in the same functional, made tetragonal at its own volume, and is positive in tension. Force constants are by central differences: along all 99 directions in PBEsol, and along the soft and polar ones (18 in r²SCAN+rVV10 and 19 in the LDA) in the others, with PBEsol's between the rest. Optical permittivities and Born charges are by perturbation theory, which VASP doesn't have for meta-GGAs. So each permittivity that is labelled r²SCAN+rVV10 has that functional's structure and forces, but PBEsol's optical part and Born charges on that structure. For fields of 1 MV/cm, the atoms are relaxed at fixed strain under the field's forces on their zero-field Born charges, with the symmetry that the field leaves. Gaps are on a finer mesh through Γ. A hybrid's is for the r²SCAN+rVV10 structure, as PBEsol's gap there plus the hybrid's change from it on a coarse mesh. The dielectric-dependent hybrid is PBE0 with its share of exact exchange set to 1 over PBEsol's mean optical permittivity there. In the LDA the force constants and the relaxations in a field have a real-space grid twice as fine as the structure's, since the force on Zr is sensitive to it.", "definitions": "Permittivities are relative and at fixed strain, for one domain with classical ions at 0 K, and have no part from moving walls, hopping defects or carriers. a, b and c are the conventional axes of the ideal Ruddlesden–Popper structure, as this cell deforms them. Where it shears them, values along a, b and c are along the three perpendicular directions that lie nearest to them. A mean is a third of the trace. A numerical range is for every force constant being 0.1 eV/Å² stiffer or softer, and a permittivity is given as over a value where a direction that carries a dipole is too flat to resolve. The permittivity between two fields is the change in electric displacement over the change in field, each applied to the relaxed cell. An axis's soft mode is the lowest transverse vibration that gives at least a tenth of the ions' permittivity along it, or else the one that gives most. Where several give about a tenth, a slight change in the forces can change which that is. Even with no strain, a film's plane can split equal vibrations, and so their share. Vibrations within 5 per cm of each other count as one. A negative frequency is an imaginary one. A polar distortion is one that allows a polarisation which the ions on their ideal sites wouldn't, and may be only a dopant's off-centring. Shifts are from the nearest ideal sites, less the anions' mean shift. Their polarisation has no part from the electrons, and includes that of the atoms that move around a dopant or vacancy, which isn't ferroelectricity. Space groups hold within 0.012 Å, and coordinations are Hoppe's effective ones. A cell's framework is the bonds of the cations on Zr's sites, up to 1.3 times each one's mean length. The cell counts as its phase while it keeps most of the ideal framework's bonds, gains few others, and keeps roughly its shape, so it may be tilted, distorted, or rebuilt around a dopant.", "known_errors": ["Against measurements, where the first method is judged by marks that were set beforehand. In these checks alone, a cell with any polar distortion counts as having a 1/ε of 0, since none of the measured crystals is ferroelectric.", "1/ε of zirconates, hafnates, scandates and like perovskites at room temperature, in r²SCAN+rVV10, PBEsol and the LDA: 22 values are off by a mean 10%, 13% and 11%, or with signs −2.5%, −8% and −2.3% (mark 20%). That passes.", "1/ε between undoped oxides or their axes, in r²SCAN+rVV10, PBEsol and the LDA: 20 changes are off by 23%, 24% and 26% of their mean size (mark 50%); the sign is right in 20, 20 and 20 of 20 (mark 80%). That passes. Scored again afterwards, with each polar cell's own permittivity: 20 changes are off by 24%, 26% and 26% of their mean size; the sign is right in 20, 19 and 20 of 20.", "Anatase's soft mode under strain, with no measurement on strained rutile, in r²SCAN+rVV10, PBEsol and the LDA: 3 changes are off by 113%, 121% and 62% of their mean size (mark 50%); the sign is right in 3, 3 and 3 of 3 (mark 100%). That misses.", "The permittivity in a field has no check against measurements for such oxides.", "Undoped oxides' soft modes at room temperature, in r²SCAN+rVV10, PBEsol and the LDA: 11 values are off by a mean 17%, 27% and 15%, or with signs −14%, −27% and −9% (mark 15%). That misses.", "Lattice constants from rutile to RuO₂, IrO₂ and SnO₂, in r²SCAN+rVV10, PBEsol and the LDA: 6 changes are off by 10%, 17% and 16% of their mean size (mark 20%); the sign is right in 6, 6 and 6 of 6 (mark 100%). That passes.", "Undoped oxides' lattice constants at room temperature, in r²SCAN+rVV10, PBEsol and the LDA: 12 values are off by a mean 0.2%, 0.3% and 1.2%, or with signs −0.2%, −0.3% and −1.2% (mark 0.5%). That passes.", "Undoped oxides' optical permittivity, which for the first method is PBEsol's on its structure, in r²SCAN+rVV10, PBEsol and the LDA: 7 values are off by a mean 15%, 16% and 15%, or with signs 15%, 16% and 15% (mark 10%). That misses.", "Undoped oxides' gaps, mostly optical ones, in HSE06, the dielectric-dependent hybrid, r²SCAN+rVV10, PBEsol and the LDA: 18 values are off by a mean 8%, 6%, 29%, 42% and 40%, or with signs −2.6%, 3.0%, −29%, −42% and −40% (mark 10%); 11 changes are off by 38%, 20%, 38%, 48% and 43% of their mean size (mark 50%); the sign is right in 10, 11, 10, 9 and 10 of 11 (mark 80%). That passes.", "A ferroelectric cell's permittivity is that of one frozen domain. So a dopant or strain that makes it more polar can lower it here, and yet raise it at room temperature, by bringing the Curie point nearer. No such permittivity has a check against measurements.", "A finer k-mesh moved a soft mode's force constant by up to 0.1 eV/Å² in rutile, anatase and SrTiO₃, which is about 3% of a permittivity of 100, and 30% of one of 1,000. Equivalent axes can differ by as much. Four cases were repeated whole on finer meshes, which moved their gaps by under 1%.", "In the first 63 repeats in Quantum ESPRESSO, with other potentials, PBEsol's 1/ε differed by a median 3%. Soft crystals differed more: KTaO₃'s permittivity was about 330 here and 2,500 there, and BaO's 109 and 75.", "The learned potential slightly favours polar forms. Of the first 135 cells that were searched again from another seed, two ended lower, by 1 and 4 meV per formula unit. "], "static_permittivity_normal_to_the_film": {"r²SCAN+rVV10": 21.0, "PBEsol": 22.3, "LDA": 20.8}, "static_permittivity_along_a_b_c": {"r²SCAN+rVV10": [32.6, 32.6, 21.0], "PBEsol": [34.3, 34.3, 22.3], "LDA": [30.4, 30.4, 20.8]}, "mean_static_permittivity": {"r²SCAN+rVV10": 28.7, "PBEsol": 30.3, "LDA": 27.2}, "principal_static_permittivities": {"r²SCAN+rVV10": [21.0, 28.8, 36.4], "PBEsol": [22.2, 31.2, 37.4], "LDA": [20.7, 28.1, 32.7]}, "optical_permittivity_along_a_b_c": {"PBEsol": [4.46, 4.46, 4.41], "LDA": [4.46, 4.46, 4.41]}, "normal to the film": {"static_permittivity's_numerical_range": {"r²SCAN+rVV10": [20.7, 21.4], "PBEsol": [21.9, 22.7], "LDA": [20.4, 21.2]}, "permittivity_between_fields_of_±1_MV_per_cm": {"r²SCAN+rVV10": 21.0, "PBEsol": 22.3, "LDA": 20.8}, "polarisation_gained_in_each_field_uC_per_cm2": {"r²SCAN+rVV10": [1.77, 1.77], "PBEsol": [1.88, 1.88], "LDA": [1.76, 1.76]}, "energy_stored_in_each_field_J_per_cm3": {"r²SCAN+rVV10": [0.89, 0.89], "PBEsol": [0.94, 0.94], "LDA": [0.88, 0.88]}}, "soft_mode_along_a_b_c_per_cm": {"r²SCAN+rVV10": [120, 120, 153], "PBEsol": [119, 119, 148], "LDA": [143, 143, 156]}, "its_share_of_the_ions'_permittivity": {"r²SCAN+rVV10": [0.19, 0.19, 0.2], "PBEsol": [0.13, 0.13, 0.21], "LDA": [0.2, 0.2, 0.2]}, "the_cell's_lowest_and_highest_optical_vibration_per_cm": {"PBEsol": [67, 771]}, "gap_eV": {"r²SCAN+rVV10": 4.3, "PBEsol": 3.75, "LDA": 3.79, "HSE06": 5.36, "dielectric-dependent hybrid": 5.88}, "dielectric-dependent_hybrid's_share_of_exact_exchange": 0.225, "space_group": {"r²SCAN+rVV10": "P2_1/c", "PBEsol": "P2_1/c", "LDA": "P2_1/c"}, "a_b_c_A": {"r²SCAN+rVV10": [4.107, 4.107, 29.092], "PBEsol": [4.1, 4.1, 28.963], "LDA": [4.065, 4.065, 28.707]}, "angles_deg": {"r²SCAN+rVV10": [90.3, 90.3, 90.0], "PBEsol": [90.3, 90.3, 90.0], "LDA": [90.4, 90.4, 90.0]}, "volume_per_formula_unit_A3": {"r²SCAN+rVV10": 245.32, "PBEsol": 243.45, "LDA": 237.21}, "mean_polar_shift_of_Zr_along_a_b_c_A": {"r²SCAN+rVV10": [0.0, 0.0, 0.0], "PBEsol": [0.0, 0.0, 0.0], "LDA": [0.0, 0.0, 0.0]}, "mean_angle_at_the_anions_that_join_octahedra_deg": {"r²SCAN+rVV10": 157.0, "PBEsol": 156.2, "LDA": 155.4}, "as_a_film": {"normal_along_a_b_c": [0.0, 0.0, 1.0], "mean_stress_in_the_plane_GPa": {"r²SCAN+rVV10": 0.0, "PBEsol": 0.0, "LDA": 0.0}, "energy_over_the_stress-free_cell_meV_per_formula_unit": {"r²SCAN+rVV10": 0.0, "PBEsol": 0.3, "LDA": 0.7}}, "what_explains_them_in_r²SCAN+rVV10": {"by_element": {"Sr": {"mean_bond_A": 2.636, "shortest_bond_A": 2.43, "coordination": 7.0, "largest_shift_A": 0.19, "mean_PBEsol_born_charge_along_a_b_c_e": [2.43, 2.43, 2.58]}, "Zr": {"mean_bond_A": 2.095, "shortest_bond_A": 2.082, "coordination": 6.0, "largest_shift_A": 0.1, "mean_PBEsol_born_charge_along_a_b_c_e": [5.88, 5.88, 5.51]}, "O": {"largest_shift_A": 0.44, "mean_PBEsol_born_charge_along_a_b_c_e": [-2.74, -2.74, -2.69]}}, "framework's_bonds": {"ideal": 36, "lost": 0, "new": 0}, "valence_edge": {"over_the_mean_potential_at_the_oxygen_cores_eV": 121.46, "elements'_shares": {"O": 0.96}}, "conduction_edge": {"over_the_mean_potential_at_the_oxygen_cores_eV": 125.76, "elements'_shares": {"Zr": 0.85, "Sr": 0.09, "O": 0.05}}}, "changes": {"from": "Ruddlesden–Popper Sr₄Zr₃O₁₀, stress-free", "1000 over the mean static permittivity": {"r²SCAN+rVV10": -0.1, "PBEsol": -0.1, "LDA": -0.1, "methods_agree_on_the_sign": "too close to tell"}, "the gap, in eV": {"r²SCAN+rVV10": 0.0, "PBEsol": 0.0, "LDA": 0.0, "HSE06": 0.0, "dielectric-dependent hybrid": 0.0, "methods_agree_on_the_sign": "too close to tell"}}, "run_times": ["a search with the learned potential PET-MAD, 2 runs (34 atoms): 115 to 165 s each on 16 vCPUs (AMD EPYC, Intel Xeon).", "PBEsol relaxation in VASP, 6 runs (34 atoms): 208 to 527 s each on 32 vCPUs (AMD EPYC, Intel Xeon).", "PBEsol forces on displaced atoms in VASP, 10 runs (34 atoms): 903 to 2,432 s each on 32 vCPUs (AMD EPYC, Intel Xeon).", "r²SCAN+rVV10 relaxation in VASP, 2 runs (34 atoms): 1,388 to 1,830 s each on 32 vCPUs (AMD EPYC, Intel Xeon).", "PBEsol permittivity and Born charges by perturbation theory in VASP, 3 runs (34 atoms): 1,584 to 2,865 s each on 32 vCPUs (AMD EPYC, Intel Xeon).", "r²SCAN+rVV10 forces on displaced atoms in VASP, 10 runs (34 atoms): 496 to 1,302 s each on 32 vCPUs (AMD EPYC, Intel Xeon).", "r²SCAN+rVV10 relaxation under constant forces in VASP, 2 runs (34 atoms): 1,105 to 1,390 s each on 32 vCPUs (AMD EPYC).", "r²SCAN+rVV10 levels on a fine mesh in VASP (34 atoms): 281 s on 32 vCPUs (AMD EPYC).", "PBEsol relaxation under constant forces in VASP (34 atoms): 443 s on 32 vCPUs (AMD EPYC).", "PBEsol levels on a fine mesh in VASP, 3 runs (34 atoms): 188 to 330 s each on 32 vCPUs (AMD EPYC).", "LDA relaxation in VASP, 2 runs (34 atoms): 326 to 597 s each on 32 vCPUs (AMD EPYC).", "LDA forces on displaced atoms in VASP, 8 runs (34 atoms): 296 to 1,991 s each on 32 vCPUs (AMD EPYC, Intel Xeon).", "LDA permittivity and Born charges by perturbation theory in VASP (34 atoms): 2,706 s on 32 vCPUs (AMD EPYC).", "LDA relaxation under constant forces in VASP (34 atoms): 363 s on 32 vCPUs (Intel Xeon).", "LDA levels on a fine mesh in VASP (34 atoms): 281 s on 32 vCPUs (AMD EPYC).", "HSE06 single point in VASP, 2 runs (34 atoms): 1,352 to 1,450 s each on 32 vCPUs (AMD EPYC, Intel Xeon).", "dielectric-dependent hybrid single point in VASP (34 atoms): 1,492 s on 32 vCPUs (AMD EPYC)."]}